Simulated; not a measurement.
{"formula": "La2Co2Te", "space_group": "P6_3/mmc", "property": "relaxed structure and formation energy", "method": {"name": "r²SCAN", "program": "dft", "known_error": "On magnetic metals in our tests, it missed measured formation enthalpies by 0.08 eV per atom and volumes by 2% on average. Its competing phases and elements may have used any of our builds. Put on one zero, their energies agreed within 0.13 meV per atom in nine of ten, but about one magnetic run in fifty ended in another state."}, "notes": ["A learned potential took the relaxation's first steps, and DFT finished it. No distortion of lower symmetry was looked for, except any that an order of spins or orbitals brings, so the crystal may be unstable against one.", "The values with spin–orbit coupling rest on a further run, with no atom moved and the spins started along c. All the others leave it out.", "The hull is built from a list of measured and predicted phases of these elements, in the same method. Most of those were relaxed by a learned potential and then loosely by DFT, which in a few left the potential's cell as it was.", "In our tests the cohesive energies of 22 transition metals missed by 0.4 eV per atom on average, and a compound carries its elements' errors in proportion.", "The states at the Fermi level are averaged over about 0.1 eV.", "Our list of phases has no other structure of this formula, so none was compared.", "r²SCAN can give a metal moments that are too large, or that the real one lacks, and can choose the wrong order."], "caution": "Some of these results are doubtful; see the notes after them.", "structure": {"cell": {"a": 4.153, "c": 17.191}, "sites": [["La", "4e", 0, 0, 0.1164], ["Co", "4f", "1/3", "2/3", 0.5043], ["Te", "2c", "1/3", "2/3", 0.25]], "relaxed_in": "r²SCAN", "before_relaxation": {"source": "a calculated one, made by putting other elements into a structure from the Materials Project or the Crystallography Open Database and relaxing it with the learned potential PET-OMat", "space_group": "P6_3/mmc", "cell": {"a": 4.123, "c": 16.935}, "sites": [["La", "4e", 0, 0, 0.1136], ["Co", "4f", "1/3", "2/3", 0.5016], ["Te", "2c", "1/3", "2/3", 0.25]]}}, "values": {"formation_energy_eV_per_atom": -0.702, "energy_above_hull_meV_per_atom": 60, "cohesive_energy_eV_per_atom": 4.62, "band_gap_eV": 0.0, "states_at_fermi_level_per_eV_per_atom": 0.4, "unenhanced_sommerfeld_coefficient_mJ_per_K2_per_mol_of_atoms": 0.95, "density_g_per_cm3": 6.77, "volume_Å3_per_atom": 25.68, "magnetic_order": "ferromagnetic", "kind_of_order_is_decided_in_this_method": false, "net_moment_μB_per_formula_unit": 2.27, "formation_energy_with_spin_orbit_eV_per_atom": -0.702, "band_gap_with_spin_orbit_eV": 0.0, "states_at_fermi_level_with_spin_orbit_per_eV_per_atom": 0.38, "dimensions_of_bonding": 3, "is_polar": false, "nearest_neighbours_Å": {"Co–Co": 2.4, "La–Co": 3.08, "La–Te": 3.32}, "neighbours": {"La": "6 Co (3 at 3.08 and 3 at 3.17 Å) and 3 Te at 3.32 Å", "Co": "3 Co at 2.40 Å and 6 La (3 at 3.08 and 3 at 3.17 Å)", "Te": "6 La at 3.32 Å [TeLa₆ trigonal prism]"}, "lowest_mixture_of_other_formulas": [{"formula": "LaCo3", "space_group": "R-3m", "share_of_atoms": 0.4, "formation_energy_eV_per_atom": -0.036, "structure_is_from": "Alexandria"}, {"formula": "LaTe", "space_group": "Fm-3m", "share_of_atoms": 0.4, "formation_energy_eV_per_atom": -1.836, "structure_is_from": "the Materials Project"}, {"formula": "LaCo", "space_group": "P6_3/mmc", "share_of_atoms": 0.2, "formation_energy_eV_per_atom": -0.07, "structure_is_from": "our own calculations"}], "energy_above_that_mixture_meV_per_atom": 60}, "notes_on_the_results": {"notes": ["Through its 3 Te, La shares a face with 1 La, and corners with 12 La (La–Te–La 77 to 138°). That count leaves out Co.", "The formation energy is relative to double hcp La, ferromagnetic fcc Co (lower in r²SCAN than its usual form) and trigonal Te.", "The magnetic order is undecided, since the lowest states are too close to rank with confidence."]}, "run_times": {"relaxation_and_ground_state": ["r²SCAN single point, 10 runs: from 8 s (10 atoms, 300 k-points, light settings) to 2.4 min (20 atoms, 180 k-points, spin-polarised) on 4 vCPUs, summing to 9.3 min.", "r²SCAN single point, 4 runs (spin-polarised): from 15 s (20 atoms, 150 k-points, light settings) to 4.0 min (40 atoms, 144 k-points, light settings) on 16 vCPUs, summing to 5.0 min.", "r²SCAN relaxation, 3 runs (spin-polarised): from 13 s (10 atoms, 243 k-points, 6 steps) to 2.0 min (40 atoms, 48 k-points, 7 steps) on 16 vCPUs (AMD EPYC), summing to 3.0 min.", "r²SCAN single point, 2 runs (10 atoms, 300 k-points, spin-polarised, light settings): 6.8 to 11 min each on 4 vCPUs (Intel Xeon).", "r²SCAN single point with band energies (10 atoms, 432 k-points, bands at 96 k-points, spin-polarised): 22 s on 16 vCPUs (AMD EPYC).", "r²SCAN single point with density of states (10 atoms, 98 k-points, 784-point k-mesh for the density of states, spin-polarised): 36 s on 4 vCPUs (Intel Xeon 6975P-C).", "r²SCAN+SOC single point with density of states (10 atoms, 98 k-points, 784-point k-mesh for the density of states): 5 s on one H100 GPU.", "Together these used 4.1 vCPU-hours and 5 s of an H100."]}}